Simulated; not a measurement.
{"formula": "PtCr2O8", "space_group": "C2/m", "property": "phonon spectrum", "method": {"name": "harmonic phonons by finite displacements in r²SCAN+rVV10", "program": "The DFT code for the forces and phonopy 4.13 for the interpolation, with our own scripts for the force constants and sums", "known_error": "In our tests of r²SCAN on insulators without moments, the highest optical frequency at Γ, without any longitudinal shift, was typically 1.3% from the measured one (91 crystals) and the entropy at 298 K 1.2% (62), with nine in ten within about 6 and 4%, but one soft polar mode was 30% too low."}, "notes": ["The force constants are from frozen waves at 6 distinct wavevectors, on a superlattice that is at least 10 Å across. One further wave was calculated apart, and the interpolation doesn't use it.", "The LO–TO splitting is from Born charges and ε∞ found by perturbation theory with r²SCAN.", "The optical frequencies at Γ are without the shift of the longitudinal modes.", "The sums over the modes are given whether or not the crystal survives to each temperature, and leave out anharmonicity and thermal expansion.", "An instability between the calculated wavevectors could be missed, as could a weak one to a uniform strain.", "The Debye temperature is that of a Debye spectrum with the same mean frequency, and can lie far from the usual one, which rests on the sound waves.", "Wavevectors q are in the reciprocal axes of the conventional cell.", "The values leave out spin–orbit coupling."], "caution": "Some of these results are doubtful; see the notes after them.", "structure": {"cell": {"a": 8.384, "b": 5.516, "c": 5.968, "beta": 88.48}, "sites": [["Pt", "2a", 0, 0, 0], ["Cr", "4i", 0.3583, 0, 0.2491], ["O", "4i", 0.2307, 0, 0.04], ["O", "4i", 0.2732, 0, 0.4844], ["O", "8j", 0.0238, 0.251, 0.7658]], "relaxed_in": "r²SCAN+rVV10", "starting_structure": "a calculated one, made by putting other elements into a structure from the Materials Project or the Crystallography Open Database and relaxing it with the learned potential PET-OMat"}, "values": {"has_imaginary_modes": false, "highest_frequency_cm-1": 1096, "optical_frequencies_at_gamma_cm-1": [68, 115, 158, 165, 170, 195, 224, 249, 267, 286, 303, 320, 330, 339, 390, 395, 429, 460, 474, 502, 507, 526, 753, 791, 872, 878, 879, 945, 1059, 1079], "highest_longitudinal_frequency_at_gamma_cm-1": 1095, "frequencies_at_zone_boundary_cm-1": {"q = (1, 0, 0)": [27, 66, 91, 97, 134, 169, 171, 173, 201, 210, 228, 253, 283, 306, 319, 322, 327, 334, 412, 442, 472, 474, 510, 514, 532, 757, 815, 878, 885, 885, 950, 1070, 1078], "q = (1, 0, 1/2)": [41, 52, 80, 81, 143, 178, 183, 186, 194, 198, 220, 276, 283, 300, 307, 324, 328, 338, 409, 441, 474, 483, 504, 505, 535, 757, 807, 881, 885, 887, 948, 1063, 1085], "q = (0, 0, 1/2)": [42, 49, 50, 87, 123, 147, 148, 159, 203, 232, 241, 249, 297, 304, 310, 337, 345, 389, 399, 426, 461, 476, 496, 503, 531, 752, 794, 877, 880, 894, 944, 1079, 1094], "q = (1/2, 1/2, 1/2)": [66, 92, 109, 131, 142, 166, 174, 179, 191, 205, 238, 270, 274, 295, 298, 316, 338, 365, 402, 434, 468, 486, 502, 514, 520, 771, 788, 872, 878, 911, 951, 1070, 1074], "q = (1/2, 1/2, 0)": [66, 93, 95, 134, 136, 164, 182, 185, 188, 205, 238, 264, 269, 296, 297, 316, 340, 364, 404, 433, 474, 488, 502, 510, 522, 770, 789, 872, 884, 920, 950, 1068, 1070]}, "dispersion_cm-1": {"(ζ, 0, 0)": {"ζ = 0": [0, 0, 0, 68, 115, 158, 166, 170, 195, 226, 249, 267, 286, 303, 321, 330, 340, 390, 395, 429, 460, 474, 502, 507, 526, 753, 845, 878, 879, 921, 945, 1064, 1079], "ζ = 1/2*": [21, 41, 59, 68, 120, 169, 179, 180, 200, 209, 226, 261, 300, 304, 310, 318, 339, 363, 408, 433, 467, 475, 511, 512, 526, 754, 826, 877, 882, 897, 959, 1066, 1078], "ζ = 1": [27, 66, 91, 97, 134, 169, 171, 173, 201, 210, 228, 253, 283, 306, 319, 322, 327, 334, 412, 442, 472, 474, 510, 514, 532, 757, 815, 878, 885, 885, 950, 1070, 1078]}, "(0, ζ, 0)": {"ζ = 0": [0, 0, 0, 68, 115, 158, 165, 170, 195, 224, 252, 269, 286, 303, 320, 330, 339, 391, 395, 429, 460, 474, 502, 509, 526, 791, 872, 878, 879, 914, 945, 1059, 1079], "ζ = 1/2*": [65, 91, 104, 125, 137, 166, 180, 186, 187, 217, 223, 267, 281, 282, 300, 316, 335, 373, 393, 444, 462, 494, 506, 510, 521, 770, 796, 865, 876, 934, 948, 1067, 1072], "ζ = 1": [27, 66, 91, 97, 134, 169, 171, 173, 201, 210, 228, 253, 283, 306, 319, 322, 327, 334, 412, 442, 472, 474, 510, 514, 532, 757, 815, 878, 885, 885, 950, 1070, 1078]}, "(0, 0, ζ)": {"ζ = 0": [0, 0, 0, 68, 115, 158, 165, 170, 195, 224, 249, 267, 286, 303, 320, 330, 339, 390, 395, 429, 460, 474, 502, 507, 528, 753, 793, 878, 879, 894, 945, 1079, 1093], "ζ = 1/4*": [28, 34, 34, 78, 119, 153, 155, 166, 199, 229, 247, 254, 293, 302, 316, 334, 342, 389, 397, 428, 460, 475, 499, 505, 529, 753, 793, 877, 879, 894, 945, 1079, 1094], "ζ = 1/2": [42, 49, 50, 87, 123, 147, 148, 159, 203, 232, 241, 249, 297, 304, 310, 337, 345, 389, 399, 426, 461, 476, 496, 503, 531, 752, 794, 877, 880, 894, 944, 1079, 1094]}}, "density_of_states": {"bin_width_cm-1": 100, "percent_of_modes": [9, 18, 14, 14, 13, 7, 0, 5, 8, 5, 6]}, "mean_frequency_cm-1": 437, "mean_frequency_by_element_cm-1": {"Pt": 190, "Cr": 437, "O": 468}, "debye_temperature_of_the_mean_frequency_K": 839, "widest_gap_cm-1": 217, "branch_groups": [{"branches": 19, "range_cm-1": [0, 412], "kinetic_energy_percent": {"O": 68, "Cr": 18, "Pt": 14}}, {"branches": 1, "range_cm-1": [426, 444], "kinetic_energy_percent": {"O": 90}}, {"branches": 5, "range_cm-1": [458, 535], "kinetic_energy_percent": {"O": 78, "Cr": 16}}, {"branches": 5, "range_cm-1": [752, 937], "kinetic_energy_percent": {"O": 81, "Cr": 18}}, {"branches": 1, "range_cm-1": [944, 967], "kinetic_energy_percent": {"O": 83, "Cr": 17}}, {"branches": 2, "range_cm-1": [1059, 1096], "kinetic_energy_percent": {"O": 73, "Cr": 27}}], "zero_point_energy_meV_per_atom": 81.3, "vibrational_free_energy_meV_per_atom": {"50 K": 81, "100 K": 79, "200 K": 70, "298 K": 55, "600 K": -26, "1000 K": -187}, "vibrational_entropy_J_per_K_mol_atoms": {"50 K": 1.6, "100 K": 5.0, "200 K": 12.2, "298 K": 18.4, "600 K": 32.3, "1000 K": 44.1}, "isochoric_heat_capacity_J_per_K_mol_atoms": {"50 K": 2.9, "100 K": 7.3, "200 K": 13.6, "298 K": 17.3, "600 K": 22.1, "1000 K": 23.8}, "isochoric_specific_heat_at_298_K_J_per_g_K": 0.446, "mean_on_site_force_constant_N_per_m": {"Pt": 652, "Cr": 912, "O": 290}, "rms_displacement_along_one_axis_at_298_K_Å": null, "rms_displacement_along_one_axis_at_0_K_Å": null, "rms_displacement_by_axis_at_298_K_Å": null}, "ground_state": {"method": "r²SCAN+rVV10", "program": "dft", "energy_above_hull_meV_per_atom": 27, "magnetic_order": "none"}, "notes_on_the_results": {"notes": ["No mode is imaginary at the wavevectors that were calculated. Between them the interpolation dips to 16i cm⁻¹ in a few modes, which is probably its own error. Calculated directly at q = (2/5, 0, 1/5), where it gave 16i, the lowest mode is 23 cm⁻¹. At its other dips, calculated directly, the lowest mode is 22 cm⁻¹ at q = (1/4, 0, −1/8).", "The zone's boundary is listed only where a wave doubles the cell. The softest mode there has 88% of its kinetic energy on O and 12% on Cr. O moves furthest.", "The displacements are unsettled and may be far off, and the sums at 50 to 200 K are less sure than the rest, since they rest on the longest waves, which the interpolation makes too soft.", "The dispersion's lines are in the reciprocal axes of the conventional cell, and run from Γ up to the wave that doubles the primitive cell. A point with * is interpolated, which is least sure for the lowest branches, and can make a real mode imaginary. At ζ = 0 the longitudinal modes have their shift for that direction. Here the interpolation may well make the lowest modes too soft.", "The remaining notes are on the crystal's structure and ground state.", "In our tests on compounds of Rh, Ir, Pd, Pt or Au with oxygen or a halogen, so narrow a gap in r²SCAN+rVV10 was typically 45 to 65% narrower than HSE06's, which may itself be too wide."]}, "run_times": {"this_property": ["r²SCAN+rVV10 single point, 2 runs (11 atoms): 12 s (180 k-points) and 14 s (192 k-points) on 4 vCPUs (AMD EPYC).", "r²SCAN+rVV10 single point, 113 runs: from 7 s (11 atoms, 192 k-points) to 73 s (88 atoms, 24 k-points) on 16 vCPUs, summing to 39 min.", "r²SCAN DFPT permittivity and Born charges with their ground state (11 atoms, 180 k-points, further k-points of its own for the field's response): 12 s on 16 vCPUs (AMD EPYC).", "phonopy, phonon spectrum and thermal properties from given force constants (11 atoms): 4 s on 4 vCPUs (AMD EPYC).", "phonopy, phonon density of states from given force constants (11 atoms): 3 s on 4 vCPUs (AMD EPYC).", "phonopy, phonon dispersion from given force constants (11 atoms): 2 s on 4 vCPUs (AMD EPYC).", "Together these used 11 vCPU-hours."]}}